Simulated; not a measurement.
{"formula": "Cu3PO4", "space_group": "P-3m1", "property": "Seebeck coefficient against doping and temperature", "of": {"carriers": "holes"}, "method": {"name": "Boltzmann equation at a constant relaxation time, on r²SCAN's bands with spin–orbit coupling", "program": "The DFT code and BoltzTraP2 26.3.1", "known_error": "In our tests on 18 doped crystals with gaps under 1 eV in r²SCAN, it missed 76 measured coefficients by 24 μV/K in the median, and nine in ten by under 100."}, "notes": ["BoltzTraP2 interpolated the bands from 134 k-points that symmetry leaves distinct, and misses further points near the edges by about 1 meV.", "Each mass is that of one parabolic band with as many holes and the same conductivity or Seebeck coefficient. Those are of the holes alone, and count the undoped crystal's own among them.", "While one sign of carrier conducts, the coefficient depends on how the relaxation time changes with energy, and not on its length. The second set of values has scattering in proportion to the density of states, which in doped crystals missed measurements by more, nearly always falling short, and sometimes had the wrong sign.", "Doping only moves the Fermi level in the static crystal's bands, which is crude at 10²¹ per cm³. Phonon drag and polarons are left out, and whether the crystal can be so doped or so heated isn't calculated.", "The remaining notes are on the crystal's structure and ground state.", "r²SCAN binds monovalent Cu in oxides too weakly against divalent Cu and the metal, by about 0.1 eV for each Cu atom in our test against measurement. So it makes Cu₂O unstable against CuO and Cu, though the real one is stable.", "r²SCAN puts Cu's and Ag's filled d levels too high, so such a compound's gap is typically 0.8 to 1.5 eV too narrow, and can close."], "caution": "Some of these results are doubtful; see the notes after them.", "values": {"net_doping_per_cm3": [1e+18, 1e+19, 1e+20, 1e+21], "seebeck_coefficient_microvolt_per_K": {"300 K": [789, 591, 393, 201], "600 K": [-56, 620, 452, 254], "900 K": [-340, -231, 392, 273]}, "seebeck_coefficient_with_scattering_by_density_of_states_microvolt_per_K": {"300 K": [737, 539, 342, 162], "600 K": [-646, 201, 433, 246], "900 K": [-434, -459, -160, 263]}, "seebeck_coefficient_by_axis_microvolt_per_K": {"a": {"300 K": [789, 591, 393, 202], "600 K": [-61, 620, 452, 254], "900 K": [-344, -235, 391, 274]}, "c": {"300 K": [783, 585, 388, 199], "600 K": [102, 621, 444, 245], "900 K": [-172, -18, 429, 270]}}, "conductivity_over_relaxation_time_1e18_per_ohm_m_s": {"300 K": [0.0062, 0.062, 0.62, 5.8], "600 K": [0.013, 0.047, 0.45, 4.4], "900 K": [0.31, 0.23, 0.39, 3.5]}, "conductivity_over_relaxation_time_by_axis_1e18_per_ohm_m_s": {"a": {"300 K": [0.009, 0.09, 0.9, 8.3], "600 K": [0.019, 0.068, 0.66, 6.3], "900 K": [0.46, 0.34, 0.57, 5.1]}, "c": {"300 K": [0.00065, 0.0065, 0.065, 0.59], "600 K": [0.0011, 0.0046, 0.045, 0.43], "900 K": [0.017, 0.014, 0.037, 0.34]}}, "undoped_seebeck_coefficient_microvolt_per_K": {"600 K": -474, "900 K": -348}, "undoped_seebeck_coefficient_with_scattering_by_density_of_states_microvolt_per_K": {"600 K": -618, "900 K": -430}, "undoped_seebeck_coefficient_by_axis_microvolt_per_K": {"a": {"600 K": -478, "900 K": -351}, "c": {"600 K": -350, "900 K": -185}}, "undoped_conductivity_over_relaxation_time_1e18_per_ohm_m_s": {"600 K": 0.019, "900 K": 0.32}, "undoped_conductivity_over_relaxation_time_by_axis_1e18_per_ohm_m_s": {"a": {"600 K": 0.028, "900 K": 0.48}, "c": {"600 K": 0.0014, "900 K": 0.018}}, "undoped_carriers_of_each_sign_per_cm3": {"600 K": 5.3e+17, "900 K": 9.7e+18}, "fermi_level_below_the_valence_band_top_eV": {"300 K": [-0.18, -0.12, -0.06, 0.01], "600 K": [-0.4, -0.29, -0.17, -0.05], "900 K": [-0.48, -0.44, -0.3, -0.12]}, "conductivity_mass_in_electron_masses": {"300 K": [4.5, 4.5, 4.6, 4.9], "600 K": [6.2, 6.2, 6.2, 6.4], "900 K": [7.7, 7.7, 7.8, 8.0]}, "seebeck_mass_in_electron_masses": {"300 K": [9.9, 9.9, 9.9, 9.7], "600 K": [7.8, 7.8, 7.8, 7.5], "900 K": [6.2, 6.2, 6.2, 5.9]}, "highest_power_factor_over_relaxation_time_1e10_W_per_m_K2_s": {"300 K": 23, "600 K": 28, "900 K": 26}, "doping_at_that_power_factor_per_cm3": {"300 K": 1e+21, "600 K": 1e+21, "900 K": 1e+21}, "seebeck_coefficient_at_that_power_factor_microvolt_per_K": {"300 K": 201, "600 K": 254, "900 K": 273}, "gap_of_these_bands_eV": 0.72}, "structure": {"cell": {"a": 6.308, "c": 5.272}, "sites": [["Cu", "6i", 0.1332, 0.8668, 0.2343], ["P", "2d", "1/3", "2/3", 0.8076], ["O", "2d", "1/3", "2/3", 0.0991], ["O", "6i", 0.2018, 0.7982, 0.6999]], "relaxed_in": "r²SCAN", "starting_structure": "a calculated one from the Open Quantum Materials Database"}, "ground_state": {"method": "r²SCAN", "program": "dft", "energy_above_hull_meV_per_atom": 98, "magnetic_order": "none"}, "notes_on_the_results": {"notes": ["The undoped crystal's own electrons and holes change the coefficient by 10 μV/K or more up to 10¹⁹ per cm³ at 600 K and up to 10²⁰ at 900 K, and the second set's often at heavier doping and lower temperature too. Those values, of which some even have their sign reversed, hang on the gap, and on giving electrons and holes the same relaxation time. r²SCAN usually makes a gap too narrow. HSE06 gives these bands a gap of 1.96 eV.", "The bands have a gap of 0.72 eV, against a gap of 0.73 eV without spin–orbit coupling.", "Within 0.3 eV of their top, the valence bands have maxima at M (3 valleys), at M (3 valleys, 0.05 eV lower) and at H (2 valleys, 0.24 eV lower). Valleys with a barrier of under 15 meV between them count as one.", "The undoped values hang on the gap, and the coefficient above all on the assumption that electrons and holes have the same relaxation time. At 300 K the gap is too wide for the sums to give them.", "The values without an axis are for grains of all orientations side by side. It can conduct under 5% as well along c as it does at best, so the coefficient there is of little use, and a few carriers of the other sign can set it.", "The highest power factor is sought among the dopings of 10¹⁷ to 10²¹ per cm³ that give the coefficient the carriers' own sign, and leave the Fermi level within 0.5 eV of the gap. At 300, 600 and 900 K it is still rising at one of those limits."]}, "run_times": {"this_property": ["r²SCAN+SOC single point with band energies, 3 runs (16 atoms, 150 k-points): from 14 s (bands at 17 k-points) to 45 s (bands at 126 k-points) on 16 vCPUs (AMD EPYC), summing to 78 s.", "BoltzTraP2, band interpolation and Boltzmann transport (16 atoms, 16 bands, 134 irreducible k-points): 6 s on 4 vCPUs (Intel Xeon).", "BoltzTraP2, band interpolation and search for valleys (16 atoms, 16 bands, 134 irreducible k-points): 2 s on 4 vCPUs (Intel Xeon).", "Together these used 21 vCPU-minutes."]}}